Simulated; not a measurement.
{"formula": "Sm2Co5Ga2", "space_group": "R-3m", "property": "magnetic ground state among collinear orders", "method": {"name": "r²SCAN", "program": "our DFT code", "known_error": "On metals of V to Ni other than oxides and halides in our tests, it told rightly whether a magnet has a net moment or is an antiferromagnet in 82 of 96, made strong magnets' net moments 14% too large on average, and gave moments to 13 of 22 that have no magnetic order. Its competing phases and elements may have used any of our builds. Put on one zero, their energies agreed within 0.13 meV per atom in nine of ten, but about one magnetic run in fifty ended in another state."}, "notes": ["The moments are spins alone, and a site's is that within a sphere whose radius is about 0.4 of its atom's shortest bond.", "A label such as Sm1 counts that element's sites, in the structure's order.", "Moments that are too large can reverse the polarisation's sign, as they do in iron.", "Sm is calculated as trivalent, with its 4f electrons held in the core, so their moment and levels are left out. Its PAW file is pslibrary's, regenerated with an added f projector that was set by agreement with VASP.", "r²SCAN puts the magnetic metals Cr, Fe and Co too low in energy beside many of their compounds, so one that has been made can seem unstable, most of all where that element is among its competing phases.", "In our tests r²SCAN made most magnetic metals' net moments too large, a few by over half. A weak moment can be several times too large, and even a large one may not be real."], "caution": "Some of these results are doubtful; see the notes after them.", "structure": {"cell": {"a": 5.216, "c": 35.231}, "sites": [["Sm", "6c", 0, 0, 0.3526], ["Sm", "6c", 0, 0, 0.4505], ["Co", "3a", 0, 0, 0], ["Co", "9d", 0.5, 0, 0.5], ["Co", "18h", 0.1645, 0.8355, 0.9443], ["Ga", "6c", 0, 0, 0.1119], ["Ga", "6c", 0, 0, 0.2231]], "relaxed_in": "r²SCAN", "starting_structure": "a calculated one from the Materials Project"}, "values": {"magnetic_order_without_4f_moments": "ferrimagnetic", "kind_of_order_is_decided_in_this_method": true, "net_moment_without_4f_moments_μB_per_formula_unit": 2.48, "magnetisation_without_4f_moments_T": 0.21, "site_moments_without_4f_moments_μB": {"Sm1": -0.25, "Sm2": 0.04, "Co1": 1.85, "Co2": -1.3, "Co3": 1.46}, "spin_polarisation_at_fermi_level_percent_without_4f_moments": -32, "list_of_orders": [{"order": "the ground state's order (spins opposed in none of the Co1–Co3 pairs at 2.46 Å, none of the Co2–Co2 pairs at 2.60 Å, all of the Co2–Co3 pairs at 3.92 Å and all of the Co1–Co2 pairs at 6.07 Å)", "energy_meV_per_magnetic_atom": -27}, {"order": "spins opposed in none of the Co1–Co3 pairs at 2.46 Å, 2/3 of the Co2–Co2 pairs at 2.60 Å, 1/3 of the Co2–Co3 pairs at 3.92 Å and 1/3 of the Co1–Co2 pairs at 6.07 Å", "energy_meV_per_magnetic_atom": -0.3}, {"order": "parallel spins", "energy_meV_per_magnetic_atom": 0}]}, "ground_state": {"method": "r²SCAN", "program": "our DFT code", "energy_above_hull_meV_per_atom": 105}, "notes_on_the_results": {"notes": ["By their coarse meshes of k-points, the list's energies can be several meV off.", "The polarisation is averaged over about 0.1 eV, and is negative since it favours the minority spin.", "Spins are parallel out to 2.64 Å, and opposed in all of the Co2–Co3 pairs at 3.91 Å and in none of the Co3–Co3 pairs at 4.20 Å.", "This is the lowest state found from 74 collinear starts. The list's distances and energies, per Co, are from rougher runs with fewer k-points, on the structure relaxed from parallel spins. With the two compared states relaxed and with the full k-points, this state lies 28 meV per Co below parallel spins. The list leaves out further states, from +18.8 up."]}}